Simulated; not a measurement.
{"series": "NH₃ splitting across the bonds of amorphous CaMgSi₂O₆", "what_changes": "the bond", "about": "These values are gathered from the members' own records, and the series may have further members that aren't given here. A pair of members is compared in the methods that have both. The methods disagree on it if two put it in opposite orders, each by more than any stated margin, and it's otherwise too close to tell if one is within that margin. Signs are counted likewise. A percentage is null where the mean size is within the margin. Agreement between methods doesn't show that they're right.", "quantities": [{"quantity": "the lowest top over the free gas, in eV"}, {"quantity": "the barrier at the bond with the lowest top, in eV"}, {"quantity": "the lowest energy of reaction, in eV", "methods_and_checks": ["Plane-wave PAW DFT in VASP 6.6.1, at Γ, in periodic amorphous cells with no surface, which a learned potential quenched or annealed and DFT relaxed. The learned potential PET-MAD searched the bonds, and r²SCAN+rVV10 repeated a few. The other methods are single points at its structures. A molecule H–Y splits across a bond M–X, to give M–Y and X–H. It reacts, with no second one to help it, and energies have no zero-point term. A top is a path's highest saddle, and its barrier counts from the lowest minimum found before it, inside the film. A lowest value is among the few bonds that DFT repeated, and a typical one is a mean over about three near the potential's median. Energies over the free gas include the strain of making room in a cell of fixed volume, which a surface would spare, and which can outweigh the bonds' own energies in a dense film or for a large molecule. At a metal, Y usually ends among several cations, of which M is only one and needn't be the nearest, so a film's different bonds can give much the same products. In a silicate X may have no second Si, so that the reaction there cuts no bridge between two Si. These reactions missed our thin check against measurements: the lowest energies of reaction were about 1.1 eV (530%) too low, the measured ones lay between our lowest and typical ones, and one of three orders was wrong. In small molecules all four functionals put such tops about 0.2 eV (15%) under CCSD(T)'s, so their agreement doesn't bound the error. A typical value is also unsure by about 0.2 eV (11 to 27%), from the choice of bonds. In films with a metal, a harder search moved values by up to 0.4 eV (about half their size), and a large molecule's typical ones by far more."], "agreement": {"margin": 0.1, "all methods": {"on_each_pair's_order": {"agree": 3, "disagree": 0}}, "r²SCAN against r²SCAN+rVV10": {"on_each_pair's_order": {"agree": 3, "disagree": 0}, "mean_difference": 0.293, "mean_absolute_difference_as_percent_of_the_mean_size": 123.9}, "rev-vdW-DF2 against r²SCAN+rVV10": {"on_each_pair's_order": {"agree": 3, "disagree": 0}, "mean_difference": 0.203, "mean_absolute_difference_as_percent_of_the_mean_size": 85.9}, "PBE0-D3(BJ) against r²SCAN+rVV10": {"on_each_pair's_order": {"agree": 3, "disagree": 0}, "mean_difference": -0.02, "mean_absolute_difference_as_percent_of_the_mean_size": 8.5}}}, {"quantity": "a typical top over the free gas, in eV", "methods_and_checks": ["Plane-wave PAW DFT in VASP 6.6.1, at Γ, in periodic amorphous cells with no surface, which a learned potential quenched or annealed and DFT relaxed. The learned potential PET-MAD searched the bonds, and r²SCAN+rVV10 repeated a few. The other methods are single points at its structures. A molecule H–Y splits across a bond M–X, to give M–Y and X–H. It reacts, with no second one to help it, and energies have no zero-point term. A top is a path's highest saddle, and its barrier counts from the lowest minimum found before it, inside the film. A lowest value is among the few bonds that DFT repeated, and a typical one is a mean over about three near the potential's median. Energies over the free gas include the strain of making room in a cell of fixed volume, which a surface would spare, and which can outweigh the bonds' own energies in a dense film or for a large molecule. At a metal, Y usually ends among several cations, of which M is only one and needn't be the nearest, so a film's different bonds can give much the same products. In a silicate X may have no second Si, so that the reaction there cuts no bridge between two Si. These reactions missed our thin check against measurements: the lowest energies of reaction were about 1.1 eV (530%) too low, the measured ones lay between our lowest and typical ones, and one of three orders was wrong. In small molecules all four functionals put such tops about 0.2 eV (15%) under CCSD(T)'s, so their agreement doesn't bound the error. A typical value is also unsure by about 0.2 eV (11 to 27%), from the choice of bonds. In films with a metal, a harder search moved values by up to 0.4 eV (about half their size), and a large molecule's typical ones by far more."], "agreement": {"margin": 0.1, "all methods": {"on_each_pair's_order": {"agree": 1, "disagree": 0, "too_close_to_tell": 2}}, "r²SCAN against r²SCAN+rVV10": {"on_each_pair's_order": {"agree": 2, "disagree": 0, "too_close_to_tell": 1}, "mean_difference": 0.307, "mean_absolute_difference_as_percent_of_the_mean_size": 16.8}, "rev-vdW-DF2 against r²SCAN+rVV10": {"on_each_pair's_order": {"agree": 1, "disagree": 0, "too_close_to_tell": 2}, "mean_difference": 0.127, "mean_absolute_difference_as_percent_of_the_mean_size": 6.9}, "PBE0-D3(BJ) against r²SCAN+rVV10": {"on_each_pair's_order": {"agree": 2, "disagree": 0, "too_close_to_tell": 1}, "mean_difference": 0.0433, "mean_absolute_difference_as_percent_of_the_mean_size": 2.4}}}, {"quantity": "a typical energy of reaction, in eV", "methods_and_checks": ["Plane-wave PAW DFT in VASP 6.6.1, at Γ, in periodic amorphous cells with no surface, which a learned potential quenched or annealed and DFT relaxed. The learned potential PET-MAD searched the bonds, and r²SCAN+rVV10 repeated a few. The other methods are single points at its structures. A molecule H–Y splits across a bond M–X, to give M–Y and X–H. It reacts, with no second one to help it, and energies have no zero-point term. A top is a path's highest saddle, and its barrier counts from the lowest minimum found before it, inside the film. A lowest value is among the few bonds that DFT repeated, and a typical one is a mean over about three near the potential's median. Energies over the free gas include the strain of making room in a cell of fixed volume, which a surface would spare, and which can outweigh the bonds' own energies in a dense film or for a large molecule. At a metal, Y usually ends among several cations, of which M is only one and needn't be the nearest, so a film's different bonds can give much the same products. In a silicate X may have no second Si, so that the reaction there cuts no bridge between two Si. These reactions missed our thin check against measurements: the lowest energies of reaction were about 1.1 eV (530%) too low, the measured ones lay between our lowest and typical ones, and one of three orders was wrong. In small molecules all four functionals put such tops about 0.2 eV (15%) under CCSD(T)'s, so their agreement doesn't bound the error. A typical value is also unsure by about 0.2 eV (11 to 27%), from the choice of bonds. In films with a metal, a harder search moved values by up to 0.4 eV (about half their size), and a large molecule's typical ones by far more."], "agreement": {"margin": 0.1, "all methods": {"on_each_pair's_order": {"agree": 2, "disagree": 0, "too_close_to_tell": 1}}, "r²SCAN against r²SCAN+rVV10": {"on_each_pair's_order": {"agree": 2, "disagree": 0, "too_close_to_tell": 1}, "mean_difference": 0.307, "mean_absolute_difference_as_percent_of_the_mean_size": 22.2}, "rev-vdW-DF2 against r²SCAN+rVV10": {"on_each_pair's_order": {"agree": 2, "disagree": 0, "too_close_to_tell": 1}, "mean_difference": 0.14, "mean_absolute_difference_as_percent_of_the_mean_size": 10.1}, "PBE0-D3(BJ) against r²SCAN+rVV10": {"on_each_pair's_order": {"agree": 2, "disagree": 0, "too_close_to_tell": 1}, "mean_difference": 0.03, "mean_absolute_difference_as_percent_of_the_mean_size": 2.2}}}]}